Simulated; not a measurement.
{"what": "The passage of one Ag atom through monolayer 1H-MoS₂ with one S vacancy in the upper face, at 6% biaxial tension.", "series": ["Metals through monolayer 1H-MoS₂ with one S vacancy in the upper face, at 6% biaxial tension (the metal changes)", "Ag through monolayer 1H-MoS₂ with one S vacancy in the upper face, under biaxial tension (the strain changes)"], "method": "Plane-wave PAW DFT in our DFT code, with a smooth cutoff about 450 eV, Gaussian smearing of 0.01 eV, a dipole correction and a search for lower electronic states at each minimum and top. Structures, and every value that names no other method, are from r²SCAN+rVV10 on Γ alone, at its own lattice constant. The values of HSE06+rVV10, rev-vdW-DF2, RPBE are single points at those structures, and not their own minima or saddles. HSE06's rVV10 has our DFT code's own fitted damping. RPBE has no dispersion. Each value under energies includes the change that r²SCAN+rVV10 gave on a Γ-centred 3×3 k-mesh. The periodic cell is neutral, with one guest, and the sheet free-standing, with no substrate, metal film or field. Energies are static, with no zero-point or thermal terms, and with collinear spin and no spin–orbit coupling.", "search": "The learned potential PET-MAD-S 1.6 proposed the structures: it dropped the atom on up to ten spots of each face (or of one, where they're alike) and put it at 16 random places in the sheet, all within 2.5 Å of the defect's middle, and relaxed 14 ways through, of which 3 had their minima relaxed in DFT. The minima and tops given here were then relaxed in r²SCAN+rVV10, with every atom free and the cell fixed, the tops by a climbing elastic band. The atom was also dropped into the widest channel in r²SCAN+rVV10 itself. The path is the lowest over all those hops, which may be joined through copies by symmetry. Hops that looked far lower than the highest weren't climbed. No path was tried on which the atom stays behind in place of one of the sheet's, so a lower route may exist.", "lab_check": "The barriers are unchecked, as we found no measured one for a metal's passage through a known opening. Against related measurements, mostly on supported sheets or bulk crystals, r²SCAN+rVV10 missed two of our marks. Taking a top under the free atom's energy plus 0.3 eV as passable, it gave 4 of 5 reported outcomes (3 of them inferred with DFT's help), but not the only one that was blocked, Au at bilayer silica. For K on graphene it gave a binding 46% (0.46 eV) stronger, and a height just over 7% lower, than those on graphite, against marks of 25% and 7%. It met our marks on 6 bond lengths in graphene's holes (1.2% off on average; 4 are EXAFS fits of N-doped carbon powders) and on adatoms' sites and magnetism (5 of 6 right, but not Co's site).", "known_errors": "The search can miss a lower path or minimum. A second one, with other random starts and twice the effort, moved 5 of 58 random cases' barriers by over 0.1 eV: one down by 0.4 eV (53%), and four up by 8 to 14%. Another learned potential led DFT to a barrier over 0.1 eV lower in 2 of 27 (by 4 to 5%), and to such a deeper minimum in 1 of 28 (by 7% of its binding). Cells about twice as large moved 10 barriers by 0.05 eV on average (1.5% of their mean, but 45% of the smallest), and their binding energies by up to 7%, though the cases that depend most on the k-mesh weren't among them. In 4 cases VASP, on the same structures, differed by up to 0.02 eV in the barrier (at most 8%) and up to 0.13 eV in the binding energy (29% of that one).", "definitions": "A minimum counts if the guest has pulled none of the sheet's atoms from its place and lies within 3.3 Å of the defect's axis, or else only where no other was found. A landing is the lowest such one that an atom dropped from that side relaxed into, which can lie within the sheet, or at which the proposed paths stopped at over 2.1 Å from the middle on that side, if the way from there has the same top. A barrier is the path's top over that landing, so it leaves out the energy to get away again afterwards. The binding energy is the free atom's and the empty sheet's, less that of the deepest minimum that counts, which needn't lie on the path. A height is over the sheet's middle plane, as that lies about the atom. The solid metal is fcc Ag.", "empty_sheet": {"cell": "Mo27S53", "unstrained_lattice_constant_A": 3.172, "faces_are_alike": false, "widest_straight_channel_radius_to_the_nuclei_A": 1.95, "cell_moment_muB": {"r²SCAN+rVV10": 2.0, "HSE06+rVV10": 2.0, "rev-vdW-DF2": 2.0, "RPBE": 2.0}, "highest_filled_and_lowest_empty_level_from_the_upper_vacuum_eV": {"r²SCAN+rVV10": [-5.76, -5.29], "HSE06+rVV10": [-6.08, -5.24]}, "about": "This is the lowest form that was found from starts near the plain cut. One whose atoms have hopped to other sites could be lower.", "largest_move_as_the_opening_relaxed_A": 0.72}, "free_atom_moment_muB": {"r²SCAN+rVV10": 1.0, "HSE06+rVV10": 1.0, "rev-vdW-DF2": 1.0, "RPBE": 1.0}, "outcome": "On the way from below the atom meets a trap, out of which it has to climb about 2.5 eV in r²SCAN+rVV10, more than the barrier from that side.", "energies": {"barrier_from_above_eV": {"r²SCAN+rVV10": 2.49, "HSE06+rVV10": 1.69, "rev-vdW-DF2": 2.86, "RPBE": 3.16}, "barrier_from_below_eV": {"r²SCAN+rVV10": 1.28, "HSE06+rVV10": 0.78, "rev-vdW-DF2": 1.34, "RPBE": 1.86}, "binding_energy_eV": {"r²SCAN+rVV10": 3.06, "HSE06+rVV10": 2.78, "rev-vdW-DF2": 3.05, "RPBE": 2.28}, "top_over_the_free_atom_eV": {"r²SCAN+rVV10": -0.57, "HSE06+rVV10": -1.08, "rev-vdW-DF2": -0.19, "RPBE": 0.88}, "deepest_minimum_over_the_solid_metal_eV": {"r²SCAN+rVV10": 0.1}, "top_over_the_solid_metal_eV": {"r²SCAN+rVV10": 2.59}, "deepest_minimum_over_an_adatom_on_the_perfect_sheet_eV": {"r²SCAN+rVV10": -1.63, "HSE06+rVV10": -1.2, "rev-vdW-DF2": -2.06, "RPBE": -1.93}, "top_over_an_adatom_on_the_perfect_sheet_eV": {"r²SCAN+rVV10": 0.86, "HSE06+rVV10": 0.5, "rev-vdW-DF2": 0.8, "RPBE": 1.23}}, "agreement": {"barrier_from_above": "The 4 functionals span 1.47 eV (59% of r²SCAN+rVV10's value), and agree on the sign.", "binding_energy": "The 4 functionals span 0.78 eV (25% of r²SCAN+rVV10's value), and agree on the sign.", "top_over_the_free_atom": "The 4 functionals span 1.96 eV (344% of r²SCAN+rVV10's value), and differ in sign."}, "rates": {"about": "log₁₀ of the passages a second of an atom at the upper landing, by Arrhenius's law with an assumed, and not calculated, attempt frequency of 10¹³ per second. It leaves out getting away on the far side, and the atom's leaving by easier ways.", "at_100_C": {"r²SCAN+rVV10": -20.6, "HSE06+rVV10": -9.8, "rev-vdW-DF2": -25.6, "RPBE": -29.7, "spread_in_decades": 19.9}, "at_400_C": {"r²SCAN+rVV10": -5.6, "HSE06+rVV10": 0.3, "rev-vdW-DF2": -8.4, "RPBE": -10.7, "spread_in_decades": 11.0}}, "landing_from_above": {"height_A": 1.85, "nearest_neighbours_A": {"Mo": [2.8, 2.82, 2.82]}, "guest_hirshfeld_moment_muB": 0.05, "guest_bader_charge_e": 0.04, "largest_move_of_a_sheet_atom_A": 0.58, "cell_moment_muB": {"r²SCAN+rVV10": 1.0, "HSE06+rVV10": 1.0, "rev-vdW-DF2": 1.0, "RPBE": 1.0}, "highest_filled_and_lowest_empty_level_from_the_upper_vacuum_eV": {"r²SCAN+rVV10": [-5.61, -5.21], "HSE06+rVV10": [-5.94, -5.13]}}, "landing_from_below": {"height_A": -3.04, "nearest_neighbours_A": {"S": [2.55, 2.58, 2.59], "Mo": [3.0]}, "guest_hirshfeld_moment_muB": 0.02, "guest_bader_charge_e": 0.54, "largest_move_of_a_sheet_atom_A": 0.49, "cell_moment_muB": {"r²SCAN+rVV10": 1.0, "HSE06+rVV10": 1.0, "rev-vdW-DF2": 1.0, "RPBE": 1.0}, "highest_filled_and_lowest_empty_level_from_the_upper_vacuum_eV": {"r²SCAN+rVV10": [-5.81, -5.27], "HSE06+rVV10": [-6.13, -5.25]}}, "top_of_the_path": {"height_A": 1.04, "nearest_neighbours_A": {"S": [2.25, 2.34], "Mo": [2.75, 2.76, 2.85]}, "guest_hirshfeld_moment_muB": 0.01, "guest_bader_charge_e": 0.25, "sheet_bonds_opened": ["Mo–S from 2.34 to 4.19 Å"], "sheet_bonds_made": ["Mo–S from 3.96 to 2.52 Å", "Mo–S from 3.90 to 2.59 Å"], "largest_move_of_a_sheet_atom_A": 2.01, "cell_moment_muB": {"r²SCAN+rVV10": 1.0, "HSE06+rVV10": 1.0, "rev-vdW-DF2": 1.0, "RPBE": 1.0}, "highest_filled_and_lowest_empty_level_from_the_upper_vacuum_eV": {"r²SCAN+rVV10": [-5.74, -5.33], "HSE06+rVV10": [-6.07, -5.28]}, "energy_of_bending_the_sheet_alone_eV": 2.29}, "path": {"about": "From above to below, in r²SCAN+rVV10, without the finer mesh. Energies count from the landing from above, and the images' include the smearing's entropy.", "steps": [{"minimum_eV": 0.0, "height_A": 1.85, "nearest_neighbours_A": {"Mo": [2.8, 2.82, 2.82]}}, {"hop": "climbed", "top_eV": 2.46, "images_height_A": [1.85, 1.62, 1.23, 1.04, 0.26, -1.03, -1.74, -1.9, -1.94], "images_eV": [0.0, 1.6, 1.81, 2.46, 2.39, 1.73, 1.7, 1.33, 0.0], "images_cell_moment_muB": [1.0, 3.0, 1.0, 1.0, 1.0, 1.0, 1.0, 1.0, 1.0]}, {"minimum_eV": 0.0, "height_A": -1.94, "nearest_neighbours_A": {"Mo": [2.8, 2.82, 2.82]}}, {"hop": "climbed", "top_eV": 1.59, "images_height_A": [-1.94, -1.98, -1.99, -2.25, -2.79, -3.17, -3.2, -3.04], "images_eV": [0.0, 0.43, 1.12, 1.3, 1.59, 1.29, 1.33, 1.22], "images_cell_moment_muB": [1.0, 1.0, 3.0, 3.0, 3.0, 1.0, 1.0, 1.0]}, {"minimum_eV": 1.22, "height_A": -3.04, "nearest_neighbours_A": {"S": [2.55, 2.58, 2.59], "Mo": [3.0]}}], "crosses_this_far_from_the_axis_A": 1.5, "higher_paths_tops_eV": [2.49, 2.6]}, "structures": {"about": "Cartesian positions in Å, from r²SCAN+rVV10, of the guest and of 24 of the sheet's atoms about its way.", "cell": [[15.132, 8.737, 0.0], [-15.132, 8.737, 0.0], [0.0, 0.0, 17.0]], "empty": ["Mo 3.39 -1.95 -0.01", "Mo 1.92 1.11 -0.10", "S 3.41 0.02 1.49", "S 3.48 -0.01 -1.54", "Mo 5.11 0.97 0.00", "Mo -1.92 1.11 -0.10", "S 0.00 0.00 -0.84", "Mo -3.39 3.94 0.00", "S -1.72 2.94 1.49", "S -1.73 3.02 -1.54", "Mo 0.00 3.91 -0.01", "S 1.72 2.94 1.49", "S 1.73 3.02 -1.54", "S 0.00 5.83 1.49", "S 0.00 5.84 -1.50", "Mo 3.39 3.94 0.00", "Mo -3.39 -1.95 -0.01", "S -1.69 -2.96 1.49", "S -1.75 -3.01 -1.54", "Mo 0.00 -2.22 -0.10", "S 1.69 -2.96 1.49", "S 1.75 -3.01 -1.54", "S -3.41 0.02 1.48", "S -3.48 -0.01 -1.54"], "landing_from_above": ["Ag 0.00 0.04 1.91", "Mo 3.36 -1.94 -0.01", "Mo 1.78 0.99 -0.06", "S 3.37 -0.01 1.48", "S 3.41 -0.01 -1.54", "Mo 5.07 0.96 0.00", "Mo -1.78 0.99 -0.06", "S 0.00 0.01 -1.41", "Mo -3.37 3.89 0.00", "S -1.68 2.89 1.48", "S -1.69 2.94 -1.52", "Mo 0.00 3.89 0.00", "S 1.68 2.89 1.48", "S 1.69 2.94 -1.52", "S 0.00 5.83 1.50", "S 0.00 5.84 -1.49", "Mo 3.37 3.89 0.00", "Mo -3.36 -1.94 -0.01", "S -1.68 -2.89 1.50", "S -1.67 -2.93 -1.52", "Mo 0.00 -2.00 -0.01", "S 1.68 -2.89 1.50", "S 1.68 -2.93 -1.52", "S -3.37 -0.01 1.49", "S -3.41 -0.01 -1.54"], "landing_from_below": ["Ag 1.58 0.93 -3.04", "Mo 3.37 -1.97 0.00", "Mo 1.82 1.03 -0.06", "S 3.38 -0.01 1.48", "S 3.47 -0.05 -1.55", "Mo 5.09 0.97 -0.01", "Mo -1.83 1.03 -0.07", "S -0.04 -0.02 -1.32", "Mo -3.37 3.91 -0.01", "S -1.70 2.91 1.48", "S -1.70 2.97 -1.53", "Mo -0.02 3.92 0.00", "S 1.68 2.91 1.46", "S 1.69 3.02 -1.54", "S -0.01 5.84 1.50", "S -0.01 5.86 -1.49", "Mo 3.38 3.91 -0.01", "Mo -3.37 -1.94 0.01", "S -1.68 -2.91 1.49", "S -1.73 -2.96 -1.53", "Mo 0.00 -2.10 -0.06", "S 1.68 -2.92 1.49", "S 1.72 -2.96 -1.54", "S -3.37 0.00 1.49", "S -3.44 -0.01 -1.54"], "top_of_the_path": ["Ag 0.53 1.67 1.13", "Mo 3.46 -2.06 -0.01", "Mo 3.07 1.80 0.07", "S 3.61 -0.10 1.52", "S 3.52 -0.05 -1.47", "Mo 5.37 0.70 -0.03", "Mo -2.06 0.94 0.18", "S -0.35 -0.41 1.10", "Mo -3.36 3.91 0.00", "S -1.75 3.05 1.59", "S -1.65 2.90 -1.38", "Mo -0.01 4.16 0.07", "S 1.88 3.50 1.67", "S 1.74 3.22 -1.43", "S -0.02 6.07 1.50", "S -0.02 5.96 -1.53", "Mo 3.37 4.36 -0.03", "Mo -3.49 -2.05 -0.03", "S -1.93 -3.17 1.52", "S -1.81 -3.05 -1.55", "Mo -0.15 -2.44 0.09", "S 1.77 -3.04 1.50", "S 1.70 -2.94 -1.50", "S -3.64 -0.15 1.57", "S -3.44 -0.05 -1.49"]}, "run_times": ["relaxation with r²SCAN+rVV10 in our DFT code (3 atoms): 6 s on 8 vCPUs (AMD EPYC).", "starting structures, relaxed by the learned potential PET-MAD-S 1.6 (80 atoms): 43 s on 4 vCPUs (AMD EPYC).", "r²SCAN+rVV10 relaxations in our DFT code, with searches for lower electronic states, 24 runs (80 to 81 atoms): 235 to 1,624 s each on 16 vCPUs (AMD EPYC, AMD EPYC 9755, Intel Xeon).", "a search for resting places and paths, by the learned potential PET-MAD-S 1.6 (81 atoms): 991 s on 8 vCPUs (AMD EPYC).", "r²SCAN+rVV10 climbing elastic band in our DFT code, with a search for lower electronic states at its top, 4 runs (81 atoms): 2,958 to 8,359 s each on 16 vCPUs (Intel Xeon).", "single points in our DFT code, with searches for lower electronic states, by r²SCAN+rVV10, rev-vdW-DF2, RPBE, 5 runs (1 to 81 atoms): 30 to 1,932 s each on 16 vCPUs (AMD EPYC, Intel Xeon).", "HSE06+rVV10 single point in our DFT code, started from r²SCAN+rVV10's, with searches for lower electronic states, 4 runs (1 to 81 atoms): 14 to 77 s each on one H100.", "single points in our DFT code, with searches for lower electronic states, by r²SCAN+rVV10 (80 atoms): 353 s on 16 vCPUs (Intel Xeon).", "HSE06+rVV10 single point in our DFT code, started from r²SCAN+rVV10's, with searches for lower electronic states (80 atoms): 38 s on one H200.", "r²SCAN+rVV10 relaxation of the solid metal in our DFT code (1 atoms): 7 s on 8 vCPUs (AMD EPYC)."]}